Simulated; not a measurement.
{"formula": "MgMo2O7", "space_group": "P2_1", "property": "band gap", "method": {"name": "HSE06, without phonons or spin–orbit coupling, but for the values that name the coupling", "program": "dft"}, "notes": ["HSE06's band edges were sought on its k-mesh, at points where the ground state's bands lie at or near their edges, and where its own levels pointed to a narrower gap. So a place that symmetry doesn't fix is usually taken from those bands, and is only rough.", "Coordinates of k are in the reciprocal axes of the conventional cell."], "caution": "The crystal's structure or ground state is in some doubt; see the notes after the results.", "values": {"band_gap_eV": 5.13, "gap_type": "indirect", "valence_top_at": "zone-boundary point k = (0, 0.5, 0)", "conduction_bottom_at": "zone-boundary point k = (0.5, 0, 0)", "least_direct_gap_eV": 5.17, "least_direct_gap_at": "near k = (0.33, 0, 0)", "band_gap_with_spin_orbit_eV": 5.12}, "structure": {"cell": {"a": 6.824, "b": 6.564, "c": 7.281, "beta": 102.82}, "sites": [["Mg", "2a", 0.03, 0, 0.1012], ["Mo", "2a", 0.0915, 0.4927, 0.3444], ["Mo", "2a", 0.4431, 0.4013, 0.7664], ["O", "2a", 0.0199, 0.3087, 0.1625], ["O", "2a", 0.0788, 0.7163, 0.2144], ["O", "2a", 0.0777, 1.0094, 0.5148], ["O", "2a", 0.2562, 0.4794, 0.8806], ["O", "2a", 0.3286, 0.0278, 0.1458], ["O", "2a", 0.342, 0.454, 0.5043], ["O", "2a", 0.4769, 0.1467, 0.7914]], "relaxed_in": "r²SCAN", "starting_structure": "a calculated one from the Alexandria database"}, "ground_state": {"method": "r²SCAN", "program": "dft", "energy_above_hull_meV_per_atom": 100, "band_gap_eV": 4.03, "magnetic_order": "none"}, "notes_on_the_results": {"notes": ["The gap with spin–orbit coupling is HSE06's, less the 0.01 eV that the coupling takes from the gap in r²SCAN on this structure.", "The remaining notes are on the crystal's structure and ground state.", "The crystal's relaxation moved far from the starting structure.", "Another structure of this formula, a measured one (COD 2106441) in space group P2_1/c, lies 94 meV per atom below the crystal."], "on_the_method": {"known_error": "In our tests on 35 oxides of early transition metals to which it gave over 4 eV, HSE06's gap was always wider than the measured one, mostly an edge of absorption, by 1.0 eV on average."}}, "run_times": {"this_property": ["HSE06 single point with band energies (20 atoms, 3×3×3 k-mesh, bands at 9 k-points): 40 s on 16 vCPUs (AMD EPYC).", "r²SCAN+SOC single point with band energies (20 atoms, 30 k-points, with a search for the band edges over many further k-points): 70 s on 16 vCPUs (AMD EPYC).", "Together these used 29 vCPU-minutes.", "Of these, the runs added for a study of the band edges with spin–orbit coupling (methods run: r²SCAN+SOC) used 19 vCPU-minutes.", "A calculation may also rest on runs that weren't added for it."]}}